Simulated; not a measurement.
{"formula": "CuP3O9", "space_group": "P2_12_12_1", "property": "band gap", "method": {"name": "HSE06, without phonons or spin–orbit coupling", "program": "dft", "known_error": "In our tests on nine magnetic oxides of copper, HSE06's gap was always wider than the measured one, by 1.4 eV on average."}, "notes": ["Coordinates of k are in the reciprocal axes of the conventional cell.", "The remaining notes are on the crystal's structure and ground state.", "r²SCAN can choose the wrong magnetic order, or give one to a crystal that really has none."], "caution": "The crystal's structure or ground state is in some doubt; see the notes after the results.", "values": {"band_gap_eV": 2.47, "gap_type": "direct", "valence_top_at": "Γ", "conduction_bottom_at": "Γ", "least_direct_gap_eV": 2.47}, "structure": {"cell": {"a": 8.221, "b": 8.393, "c": 8.429}, "sites": [["Cu", "4a", 0.134, 0.143, 0.3527], ["P", "4a", 0.0307, 0.6811, 0.8137], ["P", "4a", 0.1757, 0.5117, 0.3086], ["P", "4a", 0.21, 0.1916, 0.9505], ["O", "4a", 0.0462, 0.2253, 0.8526], ["O", "4a", 0.0896, 0.3711, 0.3765], ["O", "4a", 0.106, 0.1266, 0.582], ["O", "4a", 0.102, 0.5965, 0.1695], ["O", "4a", 0.1331, 0.8161, 0.8725], ["O", "4a", 0.1429, 0.5355, 0.7602], ["O", "4a", 0.1602, 0.1556, 0.1156], ["O", "4a", 0.1792, 0.9149, 0.3584], ["O", "4a", 0.2094, 0.6348, 0.4487]], "relaxed_in": "r²SCAN", "starting_structure": "a calculated one from the Materials Project"}, "ground_state": {"method": "r²SCAN", "program": "dft", "energy_above_hull_meV_per_atom": 27, "band_gap_eV": 1.15, "magnetic_order": "ferromagnetic", "kind_of_order_is_decided_in_this_method": false}, "notes_on_the_results": {"notes": ["Both edges belong to the minority spin.", "The conduction bands are as low at a point near k = (0.25, 0.25, 0), to within 0.01 eV.", "The remaining notes are on the crystal's structure and ground state.", "Learned potentials relaxed some other structures of this formula and put them higher, and DFT didn't calculate them, so one may still be lower.", "The magnetic order is undecided, since the lowest states are too close to rank with confidence.", "The gap depends on the order: in r²SCAN and on the same k-points, another state, with opposed spins and no net moment, has a gap that is 0.08 eV wider."]}, "run_times": {"this_property": ["HSE06 single point with band energies (52 atoms, 3×3×3 k-mesh, bands at 8 k-points, spin-polarised): 82 s on 32 vCPUs (AMD EPYC)."]}}